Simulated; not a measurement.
{"formula": "Ca5Ga2Sn", "space_group": "I4/mcm", "property": "Bader charges", "method": {"name": "r²SCAN, with Bader's analysis of the density", "program": "our DFT code", "known_error": "In our tests on over 100 crystals, our DFT code's and VASP's mean charges of an element differed by 0.01 e in the median, and by about 0.3 e at most, in perchlorates, where our DFT code's match a calculation with all the electrons."}, "notes": ["A Bader charge is not an oxidation state: in a salt it's usually smaller, and in an alloy it also counts how the atoms share the space.", "Our own script averages the atoms' charges, and gives any maximum of the density on a bond between two like atoms of a non-metal or metalloid to those atoms.", "Electrons between the atoms, as in an electride, count as an atom's unless the density has a maximum there.", "The values leave out spin–orbit coupling."], "caution": "The crystal's structure or ground state is in some doubt; see the notes after the results.", "structure": {"cell": {"a": 8.059, "c": 14.741}, "sites": [["Ca", "4c", 0, 0, 0], ["Ca", "16l", 0.1804, 0.6804, 0.1373], ["Ga", "8h", 0.3904, 0.8904, 0], ["Sn", "4a", 0, 0, 0.25]], "relaxed_in": "r²SCAN", "starting_structure": "a calculated one from the Alexandria database"}, "values": {"mean_charges_e": {"Ca": 1.3, "Ga": -1.9, "Sn": -2.72}, "mean_basin_volumes_Å3": {"Ca": 17.3, "Ga": 42.4, "Sn": 67.8}}, "ground_state": {"method": "r²SCAN", "program": "our DFT code", "energy_above_hull_meV_per_atom": 1, "magnetic_order": "antiferromagnetic", "kind_of_order_is_decided_in_this_method": false}, "notes_on_the_results": {"notes": ["The remaining notes are on the crystal's structure and ground state.", "The magnetic order is undecided, since the lowest states are too close to rank with confidence. Only some starts reach its moments, and DFT often gives such a metal moments that the real one lacks, so this one's may not be real."]}, "run_times": {"this_property": ["Our DFT code, r²SCAN single point with Bader charges (32 atoms, 100 k-points, spin-polarised): 78 s on 16 vCPUs (AMD EPYC)."]}}